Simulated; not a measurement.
{"formula": "SrNiIrCu", "space_group": "R3m", "property": "Mössbauer parameters", "of": {"nucleus": "193Ir"}, "method": {"name": "r²SCAN", "program": "dft", "known_error": "These runs use's own PAW data, which differ from the ground state's."}, "notes": ["Spin–orbit coupling is left out, which can move the gradients at and beside Ir. In our tests it moved some heavy elements' by next to nothing, and Bi's in Bi₂Se₃ by over half."], "values": {"sites": {"Ir": {"isomer_shift_mm_per_s": 1.23, "quadrupole_splitting_mm_per_s": 0.83, "Vzz_1e21_V_per_m2": 5.36, "asymmetry": 0, "Vzz_axis": "along c"}}}, "structure": {"cell": {"a": 4.193, "c": 15.368}, "sites": [["Sr", "3a", 0, 0, 0], ["Ni", "3a", 0, 0, 0.1865], ["Ir", "3a", 0, 0, 0.5077], ["Cu", "3a", 0, 0, 0.811]], "relaxed_in": "r²SCAN", "starting_structure": "a calculated one from the Alexandria database"}, "ground_state": {"method": "r²SCAN", "program": "dft", "energy_above_hull_meV_per_atom": 42, "magnetic_order": "none"}, "notes_on_the_results": {"notes": ["The parameters are for atoms at rest. Velocities are for the γ ray of 73 keV. The splitting has the sign of eQVzz, for the ground level's tabulated quadrupole moment Q of +751 mb (Stone, IAEA, INDC(NDS)-0833, 2021).", "By Löwdin's projections in the DFT code, Ir's d orbitals hold 8.23 electrons, and dxy + dx²−y² − (dxz + dyz)/2 − dz² is −0.45, with z along the axis of Vzz. These counts move charge from anions to cations, so they compare only between sites with like neighbours, and to about 0.03 electron. A positive imbalance makes Vzz more positive, but uneven p orbitals, which aren't counted, often outweigh it.", "The isomer shift is against Ir metal, from the density at the nucleus by a straight line that is fitted to the measured shifts of 7 sites. So few sites make the known error itself unsure, and five of them are complex ions, which we calculated in salts of our own choice."]}, "run_times": {"this_property": ["r²SCAN single point with electric field gradients (4 atoms, 15,680 k-points): 7.4 min on 4 vCPUs (Intel Xeon).", "r²SCAN single point with electric field gradients on a coarser k-mesh as a check (4 atoms, 5,600 k-points): 55 s on 4 vCPUs (Intel Xeon).", "r²SCAN single point (4 atoms, 3,125 k-points): 39 s on 4 vCPUs (AMD EPYC).", "Together these used 36 vCPU-minutes."]}}